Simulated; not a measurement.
{"formula": "TlSnBr3", "space_group": "R3c", "property": "refractive index and optical absorption", "method": {"name": "r²SCAN+rVV10 by independent particles, moved to HSE06's gap, without excitons, local fields, phonons or spin–orbit coupling", "program": "dft", "known_error": "In our tests on 54 crystals with direct gaps over 1.2 eV, it missed the refractive index measured below the gap by 3% on average, while Abbe numbers were about a quarter too high, and absorption near the edge was often only half the measured."}, "notes": ["The onsets share the error of HSE06's gap. In our tests on 56 compounds of Tl, Pb or Bi, HSE06 without spin–orbit coupling missed the measured gap by 0.5 eV on average, and was usually too wide.", "If this is a halide perovskite, its gap with the coupling is far too narrow: in our tests by 0.5 eV with germanium, and in static cubic cells by 1.1 to 2.1 with tin and 1.5 with lead.", "The remaining notes are on the crystal's structure and ground state.", "Without spin–orbit coupling, the gap in r²SCAN+rVV10 of a halide of Tl or Pb is typically about 10% too narrow.", "With spin–orbit coupling a gap in r²SCAN+rVV10 is usually too narrow, so it needn't be nearer the real one than the gap without."], "caution": "Some of these results are doubtful; see the notes after them.", "structure": {"cell": {"a": 8.468, "c": 16.605}, "sites": [["Tl", "6a", 0, 0, 0], ["Sn", "6a", 0, 0, 0.2526], ["Br", "18b", 0.0861, 0.3933, 0.3197]], "relaxed_in": "r²SCAN+rVV10", "starting_structure": "a calculated one from the Alexandria database"}, "values": {"refractive_index_at_long_wavelengths": 2.25, "electronic_permittivity": 5.04, "refractive_index_at_589_nm": 2.39, "refractive_index_at_589_nm_by_polarisation": {"across c": 2.41, "along c": 2.34}, "birefringence_at_long_wavelengths": 0.064, "birefringence_at_589_nm": 0.073, "abbe_number": 11, "onset_of_direct_absorption_at_1_per_μm_eV": 3.58, "onset_above_band_gap_eV": 0.21, "onset_of_direct_absorption_at_10_per_μm_eV": 3.67, "direct_absorption_at_589_nm_per_μm": 0, "efficiency_of_an_ideal_solar_cell_0.5_μm_thick_by_direct_absorption_percent": 0.9}, "ground_state": {"method": "r²SCAN+rVV10", "program": "dft", "energy_above_hull_meV_per_atom": 44, "magnetic_order": "none"}, "notes_on_the_results": {"notes": ["Every transition is moved up by 0.39 eV, which makes the least direct gap 3.58 eV, as in HSE06. The band gap in HSE06 is 3.37 eV, and without phonons nothing is absorbed between the two.", "The transition across r²SCAN+rVV10's least direct gap, at Γ, is allowed: its Kane energy 2|p|²/m is 3.53 eV, as a mean over polarisations (5.3 across c and 0.00 along c). That is summed over the 2 transitions within about 0.03 eV of the lowest.", "The polarisations' onsets lie close together: their spread, from where one reaches 1 per μm to where all do, is 0.04 eV.", "Up to 11 eV, the mean ε₂, smoothed by 0.1 eV, has peaks of 8.2 at 3.8 eV and 8.5 at 6.0 eV.", "Spin–orbit coupling, which is left out, narrows the least direct gap by 0.27 eV, and may move the onsets by as much.", "The remaining notes are on the crystal's structure and ground state.", "The crystal's relaxation moved far from the starting structure.", "Another structure of this formula, one built by analogy with a form of TlSnI₃, in space group Cmcm, lies 26 meV per atom below the crystal."]}, "run_times": {"this_property": ["HSE06 single point with band energies (10 atoms, 3×3×3 k-mesh, bands at 5 k-points): 58 s on 16 vCPUs (Intel Xeon).", "r²SCAN+rVV10 single point with independent-particle optics (10 atoms, 4×4×4 k-mesh, 107 bands, k·p interpolation between the k-points): 23 s on 4 vCPUs (AMD EPYC).", "r²SCAN+rVV10 single point with independent-particle optics (10 atoms, 4×4×4 k-mesh, 1 k-point for the optics, 25 empty bands): 43 s on 4 vCPUs (Intel Xeon).", "Together these used 20 vCPU-minutes."]}}